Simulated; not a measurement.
{"formula": "B6P", "space_group": "R-3m", "property": "relaxed structure and ground state", "method": {"name": "RPBE", "program": "dft", "in_general": "The crystal is relaxed with density functional theory in a plane-wave PAW code, using RPBE, a GGA functional, with spin. DFT starts from a learned potential's guess (PET-MAD or PET-OMat) where that lies near the starting structure, and from the starting structure too where the guess goes far. A few collinear magnetic orders are tried wherever a moment survives, and the relaxation keeps the starting symmetry unless such an order lowers it. All this is at 0 K, for perfectly ordered crystals, without zero-point energy, spin–orbit coupling, a Hubbard U or long-range dispersion forces."}, "structure": {"cell": {"a": 6.026, "c": 11.932}, "sites": [["B", "18h", 0.1046, 0.8954, 0.3827], ["B", "18h", 0.1554, 0.8446, 0.5285], ["P", "6c", 0, 0, 0.0949]], "relaxed_in": "RPBE", "starting_structure": "a calculated one from the Materials Project", "before_relaxation": {"space_group": "R-3m", "cell": {"a": 5.979, "c": 11.828}, "sites": [["B", "18h", 0.1046, 0.8954, 0.3826], ["B", "18h", 0.1556, 0.8444, 0.5285], ["P", "6c", 0, 0, 0.0947]]}}, "values": {"volume_Å3_per_atom": 8.93, "density_g_per_cm3": 2.54, "formation_energy_eV_per_atom": -0.29, "band_gap_eV": 2.49, "least_direct_gap_eV": 2.53, "magnetic_order": "none"}, "notes_on_the_results": {"notes": ["Relaxed B₆P: space group R-3m, 14 atoms in the primitive cell, 8.93 Å³ per atom, 2.54 g/cm³", "Neighbours: B1 has 6 B at 1.75 to 1.89 Å. B2 has 5 B (2 at 1.76, 2 at 1.78 and 1 at 1.82 Å) and 1 P at 1.93 Å. P has 3 B at 1.93 Å and 1 P at 2.26 Å.", "Formation energy: −0.290 eV per atom, from α-rhombohedral B (space group R-3m) and black P (space group Cmce; measured enthalpies usually start from red P or else from white P, which lies higher).", "Magnetism: no moments survive from a start with parallel spins.", "Band gap (RPBE): 2.49 eV, indirect, from the zone-boundary point k = (0, 0, 1.5) to the zone-boundary point k = (0.5, 0, 0.5). The least direct gap is 2.53 eV, at the zone-boundary point k = (0.5, 0, 0.5). Here k is in the reciprocal axes of the conventional cell."]}, "run_times": {"this_calculation": ["RPBE single point, 2 runs (14 atoms): 3 s (80 k-points, spin-polarised) and 4 s (7×7×7 k-mesh) on 4 vCPUs (AMD EPYC).", "RPBE relaxation (14 atoms, 80 k-points, 7 steps): 6 s on 4 vCPUs (AMD EPYC).", "RPBE single point with band energies, 2 runs (14 atoms, 80 k-points): 3 s (bands at 53 k-points) and 4 s (bands at 71 k-points) on 4 vCPUs (AMD EPYC).", "Together these used 80 vCPU-seconds."]}}